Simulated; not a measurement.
{"formula": "Y2Mo3O12", "space_group": "Pba2", "property": "dielectric response", "method": {"name": "r²SCAN perturbation theory, at 0 K", "program": "dft", "known_error": "In our tests against measurements, in r²SCAN, electronic permittivities under 5, in transition metals' compounds, were typically 10% off (4 crystals), and static ones under 20 were 4% off (85, mostly measured at room temperature)."}, "notes": ["The indices and the reflectance, at normal incidence, hold well below the gap and above the vibrations, and the polarisability is by Clausius and Mossotti's relation. A single permittivity is a mean over directions, and the single index and the reflectance follow from the mean electronic permittivity. The principal indices are listed lowest first, and the birefringence is their spread.", "Tensors have x along a and y in the plane of a and b, and a Born tensor is that of the atom at its site's listed position, with a row for each direction of the field. An element's sites are numbered in the structure's order.", "The listed frequencies are harmonic, at Γ and transverse, with each degenerate set given once. Stability away from Γ wasn't calculated.", "The static permittivity is for a cell that keeps its shape, so it leaves out any part from a piezoelectric strain.", "The remaining notes are on the crystal's structure and ground state.", "A real form can lie above another if it is made at high pressure or temperature. DFT can also misrank two forms, as r²SCAN puts rutile above anatase, and hcp Co above bcc.", "In a wide-gap oxide of Ti, V, Nb, Ta, Mo or W, the gap in r²SCAN is typically 0 to 15% below the measured edge of absorption, by our tests."], "caution": "The crystal's structure or ground state is in some doubt; see the notes after the results.", "structure": {"cell": {"a": 10.319, "b": 10.353, "c": 10.601}, "sites": [["Y", "4c", 0.0067, 0.1876, 0], ["Y", "4c", 0.1878, 0.5038, 0.4744], ["Mo", "4c", 0.0026, 0.7937, 0.38], ["Mo", "4c", 0.205, 0.5119, 0.0936], ["Mo", "4c", 0.2422, 0.7563, 0.7368], ["O", "4c", 0.0065, 0.3726, 0.4284], ["O", "4c", 0.0224, 0.1951, 0.2166], ["O", "4c", 0.1188, 0.1168, 0.4566], ["O", "4c", 0.1141, 0.3854, 0.0278], ["O", "4c", 0.122, 0.8291, 0.8306], ["O", "4c", 0.1279, 0.9945, 0.0476], ["O", "4c", 0.1446, 0.1807, 0.837], ["O", "4c", 0.1546, 0.665, 0.0419], ["O", "4c", 0.1589, 0.8475, 0.4185], ["O", "4c", 0.1695, 0.6421, 0.6363], ["O", "4c", 0.1823, 0.3746, 0.6427], ["O", "4c", 0.1921, 0.5105, 0.2583]], "relaxed_in": "r²SCAN", "starting_structure": "a measured one from the Crystallography Open Database"}, "values": {"static_permittivity": 8.33, "electronic_permittivity": 3.25, "ionic_permittivity": 5.08, "refractive_index": 1.8, "principal_refractive_indices": [1.787, 1.788, 1.836], "birefringence": 0.049, "reflectance_below_the_gap": 0.082, "electronic_polarisability_Å3_per_formula_unit": 29.0, "static_permittivity_tensor": [[8.38, 0, 0], [0, 8.41, 0], [0, 0, 8.22]], "electronic_permittivity_tensor": [[3.2, 0, 0], [0, 3.19, 0], [0, 0, 3.37]], "born_charges_e": [{"site": "Y1", "mean": 4.88, "tensor": [[5.01, 0.12, -0.07], [-0.24, 4.37, -0.22], [-0.03, 0.29, 5.26]]}, {"site": "Y2", "mean": 4.88, "tensor": [[4.37, -0.23, 0.22], [0.15, 5.02, 0.06], [-0.25, 0.02, 5.27]]}, {"site": "Mo1", "mean": 3.88, "tensor": [[3.86, -0.12, -0.01], [0.01, 4.02, 0.14], [0.15, -0.14, 3.75]]}, {"site": "Mo2", "mean": 3.9, "tensor": [[4.06, -0.07, 0.16], [0.13, 3.88, 0.08], [-0.17, -0.02, 3.77]]}, {"site": "Mo3", "mean": 4.08, "tensor": [[3.54, -0.66, 0.02], [0.65, 3.54, -0.06], [-0.04, -0.02, 5.16]]}, {"site": "O1", "mean": -2.05, "tensor": [[-1.64, -0.14, -0.04], [-0.16, -3.41, -0.73], [-0.06, -0.68, -1.1]]}, {"site": "O2", "mean": -1.66, "tensor": [[-0.7, 0.02, 0.28], [0.06, -0.75, 0.1], [0.27, -0.17, -3.54]]}, {"site": "O3", "mean": -1.68, "tensor": [[-2.32, 1.03, -0.8], [1.29, -1.62, 0.47], [-0.84, 0.46, -1.08]]}, {"site": "O4", "mean": -1.67, "tensor": [[-1.62, -1.29, -0.41], [-1.06, -2.41, -0.77], [-0.39, -0.75, -0.99]]}, {"site": "O5", "mean": -1.85, "tensor": [[-2.22, 0.56, 1.45], [0.31, -0.87, -0.31], [1.6, -0.58, -2.45]]}, {"site": "O6", "mean": -2.04, "tensor": [[-3.4, -0.2, -0.71], [-0.24, -1.65, -0.06], [-0.68, -0.1, -1.08]]}, {"site": "O7", "mean": -1.88, "tensor": [[-2.19, -0.64, 1.48], [-0.32, -0.91, 0.45], [1.58, 0.69, -2.53]]}, {"site": "O8", "mean": -1.71, "tensor": [[-1.41, 1.06, -0.29], [0.89, -2.75, 0.73], [-0.25, 0.81, -0.98]]}, {"site": "O9", "mean": -1.68, "tensor": [[-2.79, -0.91, -0.64], [-1.07, -1.36, -0.26], [-0.65, -0.2, -0.89]]}, {"site": "O10", "mean": -1.86, "tensor": [[-0.89, -0.26, -0.39], [-0.55, -2.16, -1.45], [-0.61, -1.61, -2.51]]}, {"site": "O11", "mean": -1.87, "tensor": [[-0.89, 0.37, -0.38], [0.64, -2.25, 1.49], [-0.65, 1.6, -2.47]]}, {"site": "O12", "mean": -1.67, "tensor": [[-0.76, 0.05, -0.1], [0.02, -0.66, 0.04], [0.17, -0.01, -3.6]]}], "infrared_active_frequencies_cm-1": [46, 47, 54, 57, 62, 64, 75, 75, 82, 82, 83, 86, 90, 94, 94, 94, 98, 102, 104, 104, 109, 112, 114, 116, 119, 122, 127, 129, 130, 134, 135, 140, 143, 148, 148, 151, 157, 157, 160, 162, 169, 170, 171, 173, 176, 180, 181, 181, 182, 182, 186, 194, 199, 206, 208, 212, 213, 215, 220, 220, 223, 224, 224, 228, 239, 240, 246, 252, 252, 285, 291, 291, 294, 295, 299, 300, 301, 302, 309, 310, 311, 313, 315, 318, 320, 325, 329, 330, 331, 335, 335, 336, 338, 341, 342, 344, 348, 349, 353, 353, 358, 360, 361, 362, 363, 363, 368, 375, 378, 382, 395, 397, 406, 406, 750, 753, 759, 763, 816, 818, 820, 827, 829, 831, 835, 838, 840, 841, 845, 846, 848, 851, 857, 859, 859, 864, 928, 929, 941, 941, 953, 956, 956, 960, 961, 961, 976, 977, 981, 998], "permittivity_that_each_adds": [0.0, 0.01, 0.0, 0.03, 0.09, 0.04, 0.0, 0.02, 0.01, 0.0, 0.0, 0.01, 0.0, 0.0, 0.0, 0.0, 0.01, 0.0, 0.01, 0.01, 0.0, 0.0, 0.0, 0.0, 0.01, 0.02, 0.0, 0.0, 0.0, 0.01, 0.0, 0.02, 0.0, 0.0, 0.03, 0.01, 0.13, 0.06, 0.39, 0.33, 0.01, 0.05, 0.13, 0.07, 0.05, 0.02, 0.0, 0.01, 0.0, 0.02, 0.0, 0.02, 0.02, 0.46, 0.35, 0.0, 0.0, 0.0, 0.01, 0.21, 0.14, 0.1, 0.0, 0.61, 0.02, 0.01, 0.0, 0.04, 0.03, 0.01, 0.0, 0.03, 0.03, 0.01, 0.01, 0.0, 0.0, 0.01, 0.01, 0.01, 0.0, 0.03, 0.0, 0.0, 0.05, 0.01, 0.0, 0.0, 0.0, 0.03, 0.0, 0.01, 0.0, 0.0, 0.0, 0.01, 0.01, 0.01, 0.0, 0.0, 0.0, 0.0, 0.0, 0.01, 0.02, 0.09, 0.0, 0.0, 0.0, 0.0, 0.0, 0.0, 0.06, 0.07, 0.06, 0.06, 0.0, 0.0, 0.0, 0.0, 0.0, 0.04, 0.12, 0.13, 0.0, 0.01, 0.02, 0.01, 0.03, 0.05, 0.0, 0.0, 0.0, 0.21, 0.0, 0.08, 0.03, 0.02, 0.0, 0.0, 0.0, 0.01, 0.0, 0.0, 0.01, 0.0, 0.0, 0.0, 0.0, 0.0], "other_optical_frequencies_cm-1": [58, 69, 81, 88, 92, 99, 105, 111, 118, 128, 138, 150, 165, 179, 181, 188, 192, 195, 207, 214, 227, 232, 242, 248, 283, 302, 308, 317, 318, 322, 326, 330, 344, 358, 360, 377, 379, 382, 387, 814, 816, 816, 857, 858, 867, 870, 938, 940, 967, 987, 990], "highest_polar_longitudinal_frequency_cm-1": 1005}, "measured": ["Measured on Y2(MoO4)3 (phase not stated): refractive index 2.031 (at 589 nm)."], "ground_state": {"method": "r²SCAN", "program": "dft", "energy_above_hull_meV_per_atom": 7, "magnetic_order": "none"}, "notes_on_the_results": {"notes": ["Of the 5.08 that the ions add to the mean permittivity, 0.61 comes from the vibration at 228 cm⁻¹ (kinetic energy 52% Y, 25% O and 23% Mo) and 0.46 from that at 206 cm⁻¹ (45% Y, 44% O and 10% Mo). The lowest vibration that adds 0.1 or more is at 157 cm⁻¹ (65% O, 22% Y and 14% Mo), and adds 0.13. The polar vibrations' mean frequency, weighted by what each adds and taken over inverse squares, is 187 cm⁻¹. That leaves out those under 62 cm⁻¹, which together add only 0.04.", "The lowest optical vibration's kinetic energy is 70% O, 18% Mo and 12% Y, and the highest one's 85% O and 15% Mo.", "The remaining notes are on the crystal's structure and ground state.", "The crystal lies 7 meV per atom above another structure of this formula, one built by analogy with a form of Sm₂Mo₃O₁₂, in space group C2/c."]}, "run_times": {"this_property": ["r²SCAN DFPT Γ-point phonons, permittivity and Born charges with their ground state (68 atoms, 3×3×3 k-mesh, further k-points of its own for the field's response): 20 min on 16 vCPUs (AMD EPYC)."]}}